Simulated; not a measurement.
{"material": "amorphous Ta₈₂Ti₁₈ oxide", "family": "amorphous high-κ oxides", "design": {"base": "Ta", "second": "Ti", "second_percent": 18, "third": null, "third_percent": 0, "fourth": null, "fourth_percent": 0, "nitrogen": 0}, "nominal_atomic_percent": {"O": 70.67, "Ta": 24.05, "Ti": 5.28}, "method": "One cell of this glass, which learned potentials quenched from the melt and DFT then relaxed. One cell's values scatter about the glass's. Springs kept the hot anions from pairing. So fast a quench leaves more disorder than a real glass has, and the composition may really crystallise or unmix. VASP then calculated the cells in r²SCAN+rVV10 at one k-point, without spin. A cell counts as relaxed if no force is over 0.15 eV/Å. A learned potential proposes how the ions follow a strain or a field, and directions in which it slides are pinned. That can leave one cell's modulus a fifth too high. The moduli are Voigt's averages, an upper bound. Neighbours are counted within 1.32 times the cation's usual distance to its three nearest anions, and their means are over the cations. The mean bond length averages each kind of bond's median. The formation energy is from the elements' crystals and molecules, whose runs had their own cutoff and k-meshes, with no correction. The electrons' responses are plain r²SCAN's. The spectrum is of independent electrons on a finer mesh, with the empty bands raised by HSE06's shift. Tauc's line is fitted where α is 30,000 to 200,000 per cm, and no gap is given where it ends well below the cells' lowest transitions. The index is at 633 nm, from ε∞ in a finite field, with that spectrum's dispersion.", "check_against_measurements": {"summary": "Against measurements on dense films and bulk glasses of oxides and oxynitrides, this method's mean error, and its root-mean-square error in a change, were: density 1% low and 5% (45 cases); Young's modulus 18% low and 21% (29 cases); index 1% high and 3% (34 cases); dielectric constant κ 3% low and 37% (76 cases); Tauc gap 13% low and 23% (31 cases, and 1 with no value). Over amorphous materials of all sorts, they were 1% high and 2% for 50 bond lengths, and 1% high and 13% for 53 coordination numbers. No formation energy or thermal conductivity was compared.", "properties": {"density": {"bar": "met", "least_change_taken_as_resolved": "12%"}, "Young's modulus": {"bar": "missed, with an error in a change of 21% (23% among films), against a bar of 11% and 64% for predicting no change", "least_change_taken_as_resolved": "26%"}, "refractive index": {"bar": "missed, with an error in a change of 4.1% among films, against a bar of 3.5% and 19% for predicting no change", "least_change_taken_as_resolved": "7%"}, "dielectric constant κ": {"bar": "missed, with an error in a change of 37% (45% among films), against a bar of 15% and 90% for predicting no change", "least_change_taken_as_resolved": "57%"}, "Tauc gap": {"bar": "missed, with an error in a change of 23%, against a bar of 9% and 39% for predicting no change", "least_change_taken_as_resolved": "26%"}, "mean bond length": {"bar": "missed, with an error in a change of 2.7% among films, against a bar of 2% and 22% for predicting no change", "least_change_taken_as_resolved": "4%"}, "mean coordination number": {"bar": "missed, with an error in a change of 13% (15% among films), against a bar of 10% and 69% for predicting no change", "least_change_taken_as_resolved": "17%"}}}, "atoms_in_the_cell": {"O": 70, "Ta": 24, "Ti": 5}, "density_g_per_cm3": 7.154, "youngs_modulus_gpa": 100.297, "mean_coordination": 5.621, "mean_bond_length_angstrom": 1.941, "formation_energy_ev_per_atom": -3.078, "bulk_modulus_gpa": 70.058, "shear_modulus_gpa": 39.756, "failures": [], "structure_from_the_learned_potential": {"cubic_cell_side_angstrom": 11.029, "positions_angstrom": {"O": [[2.294, 8.696, 9.903], [6.16, 10.439, 2.242], [6.736, 7.172, 9.704], [1.485, 10.856, 2.462], [8.057, 8.729, 7.974], [9.229, 2.966, 5.541], [4.559, 4.948, 9.282], [10.699, 2.91, 9.215], [1.943, 10.979, 5.672], [7.731, 0.224, 7.647], [2.807, 2.527, 7.277], [0.094, 4.182, 0.779], [10.568, 7.218, 6.386], [7.317, 1.829, 2.822], [10.868, 9.32, 0.86], [4.346, 0.888, 5.637], [7.261, 5.716, 2.311], [7.165, 4.253, 4.242], [5.812, 3.228, 1.48], [5.715, 4.55, 6.469], [5.58, 7.827, 0.832], [5.446, 0.86, 8.253], [7.009, 5.249, 10.975], [0.588, 2.295, 5.824], [1.38, 5.936, 2.263], [3.117, 8.651, 1.681], [8.407, 8.451, 11.021], [6.668, 2.14, 6.003], [8.69, 1.4, 10.148], [3.642, 5.361, 4.306], [5.916, 6.711, 4.76], [10.954, 1.161, 0.594], [7.517, 8.043, 2.555], [0.648, 4.285, 3.841], [9.434, 4.056, 3.015], [1.833, 4.478, 9.689], [3.694, 9.818, 3.972], [8.552, 3.348, 0.775], [10.486, 1.369, 3.276], [9.963, 9.758, 6.178], [10.572, 9.392, 9.179], [1.061, 8.469, 4.409], [5.022, 9.197, 9.5], [8.445, 2.686, 7.767], [1.776, 8.952, 7.185], [6.048, 1.006, 10.733], [9.905, 6.73, 3.655], [2.918, 4.127, 1.488], [7.862, 5.118, 7.931], [5.579, 9.566, 6.804], [6.525, 3.327, 9.254], [5.573, 6.793, 7.571], [4.17, 1.169, 2.263], [8.449, 5.72, 5.723], [9.824, 6.775, 9.135], [8.205, 8.254, 4.839], [3.37, 6.577, 10.998], [10.63, 4.519, 7.314], [3.824, 10.533, 0.281], [9.822, 9.721, 3.498], [3.167, 5.16, 7.109], [10.46, 0.704, 7.814], [7.053, 10.689, 4.747], [3.776, 2.386, 9.78], [3.601, 7.709, 5.828], [9.473, 6.484, 1.019], [0.713, 6.81, 10.931], [2.578, 0.197, 8.904], [8.637, 10.845, 1.749], [2.739, 2.671, 4.136]], "Ta": [[2.494, 9.173, 5.32], [3.18, 3.854, 8.587], [6.394, 5.287, 9.187], [9.611, 5.987, 7.442], [7.463, 3.823, 6.171], [3.241, 10.482, 2.251], [6.006, 0.354, 6.209], [7.445, 3.685, 2.301], [10.17, 8.337, 4.897], [10.502, 5.457, 2.326], [10.112, 2.668, 10.924], [7.292, 7.049, 0.693], [10.538, 10.896, 1.983], [1.43, 9.779, 8.75], [10.21, 7.952, 10.693], [5.915, 1.26, 1.604], [3.962, 8.437, 0.013], [4.438, 5.998, 5.994], [7.253, 1.641, 9.026], [1.933, 5.447, 0.331], [6.216, 8.458, 8.187], [7.738, 9.846, 3.168], [2.489, 4.318, 3.301], [7.583, 6.488, 4.124]], "Ti": [[2.559, 1.654, 5.713], [9.308, 10.222, 7.746], [10.3, 2.484, 7.354], [4.247, 0.687, 9.681], [10.565, 2.785, 4.349]]}}, "structure_relaxed_by_dft": {"cubic_cell_side_angstrom": 10.979, "positions_angstrom": {"O": [[2.119, 8.964, 10.019], [6.097, 10.444, 2.302], [6.745, 7.057, 9.639], [1.55, 10.794, 2.589], [8.081, 8.48, 7.854], [8.853, 2.895, 5.268], [4.638, 4.811, 9.163], [0.08, 2.789, 9.361], [1.943, 10.956, 5.7], [7.875, 0.06, 7.667], [2.338, 2.554, 7.358], [0.142, 4.13, 0.887], [10.322, 7.084, 6.322], [7.384, 1.946, 2.376], [10.796, 9.182, 0.939], [4.341, 1.107, 5.737], [7.106, 5.84, 2.357], [6.673, 3.888, 3.892], [5.628, 3.2, 1.191], [5.473, 4.467, 6.247], [5.517, 7.933, 0.758], [5.595, 0.758, 8.264], [6.864, 5.225, 0.103], [0.398, 2.139, 5.742], [1.321, 5.946, 2.327], [3.167, 8.689, 1.716], [8.35, 8.458, 10.901], [6.753, 2.199, 6.623], [8.798, 1.317, 10.187], [3.412, 5.479, 4.355], [5.777, 6.763, 4.717], [0.099, 1.038, 0.601], [7.5, 8.165, 2.491], [0.451, 4.292, 3.848], [9.162, 4.137, 2.91], [1.885, 4.509, 9.756], [3.75, 9.807, 4.097], [8.592, 3.482, 0.535], [10.384, 1.454, 3.119], [9.993, 9.689, 6.179], [10.503, 9.131, 9.149], [1.094, 8.353, 4.433], [4.978, 9.11, 9.394], [8.964, 2.344, 7.869], [1.662, 8.918, 7.193], [6.187, 0.919, 10.601], [9.756, 6.802, 3.603], [2.939, 4.178, 1.589], [7.761, 4.97, 7.738], [5.679, 9.569, 6.743], [6.781, 3.271, 9.321], [5.565, 6.707, 7.499], [4.183, 1.237, 2.37], [8.213, 5.604, 5.462], [9.749, 6.51, 9.118], [8.094, 8.435, 4.804], [3.356, 6.626, 10.896], [10.623, 4.358, 7.263], [3.919, 10.62, 0.325], [9.851, 9.765, 3.579], [3.058, 5.169, 7.156], [10.952, 0.372, 8.063], [7.085, 0.008, 4.728], [3.806, 2.346, 9.665], [3.61, 7.771, 5.993], [9.324, 6.433, 0.983], [0.675, 6.744, 10.95], [2.87, 0.11, 8.636], [8.664, 10.772, 1.746], [2.599, 2.718, 4.203]], "Ta": [[2.485, 9.137, 5.388], [3.102, 3.814, 8.582], [6.441, 5.165, 9.166], [9.517, 5.789, 7.435], [7.215, 3.83, 5.637], [3.348, 10.489, 2.372], [6.0, 0.454, 6.248], [7.267, 3.877, 1.841], [10.18, 8.29, 4.848], [10.348, 5.428, 2.271], [10.185, 2.555, 10.945], [7.17, 7.14, 0.696], [10.606, 10.782, 2.016], [1.338, 10.021, 8.605], [10.152, 7.89, 10.636], [5.888, 1.274, 1.476], [3.787, 8.528, 10.922], [4.326, 5.978, 6.002], [7.429, 1.578, 8.928], [1.974, 5.475, 0.429], [6.197, 8.359, 8.112], [7.728, 9.962, 3.188], [2.329, 4.374, 3.353], [7.465, 6.751, 4.073]], "Ti": [[2.477, 1.687, 5.733], [9.311, 9.926, 7.774], [10.665, 2.366, 7.562], [4.348, 0.639, 9.628], [10.339, 2.762, 4.304]]}}, "run_times": ["melt and quench on the learned potential PET-MAD-S 1.6 (with VASP's single points, to correct its pressure), 6 runs (99 to 102 atoms): 5,666 to 8,362 s each on 4 vCPUs (AMD EPYC).", "r²SCAN+rVV10 relaxation in VASP, 6 runs (99 to 102 atoms): 467 to 5,455 s each on 16 vCPUs (AMD EPYC, Intel Xeon).", "r²SCAN response to a field in VASP, 4 runs (99 to 102 atoms): 1,741 to 4,110 s each on 16 vCPUs (AMD EPYC, Intel Xeon).", "r²SCAN+rVV10 force constants in VASP, 4 runs (99 to 102 atoms): 860 to 1,206 s each on 16 vCPUs (AMD EPYC).", "r²SCAN+rVV10 elastic constants in VASP, 6 runs (99 to 102 atoms): 1,045 to 1,786 s each on 16 vCPUs (AMD EPYC, Intel Xeon).", "HSE06 levels in VASP, 4 runs (99 to 102 atoms): 254 to 661 s each on 16 vCPUs (AMD EPYC).", "r²SCAN optical spectrum in VASP, 4 runs (99 to 102 atoms): 597 to 875 s each on 16 vCPUs (AMD EPYC, Intel Xeon)."]}